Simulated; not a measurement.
{"formula": "Cd5Te4S", "space_group": "R3m", "property": "second-order optical susceptibility", "method": {"name": "r²SCAN perturbation theory to third order, for the electrons at low frequency with the ions held, on the structure from r²SCAN+rVV10", "program": "The DFT code, with our own scripts for the figures over directions", "known_error": "In our tests on CdTe, ZnGeP₂, GaAs and ZnO, whose gaps in r²SCAN are under 1.5 eV, the largest entries were 1.2, 1.2, 1.35 and 3.2 times those measured with infrared light (ZnO's by Zu et al., arXiv:2304.14532), and a smaller entry was far rougher."}, "notes": ["The response has local fields but no excitons, and keeps r²SCAN's own gap, which is about 0.7 eV on its k-mesh, though a mesh can miss the band edges.", "d is half of χ⁽²⁾, in Voigt's notation with x along a and z along c. Symmetry, and Kleinman's at low frequency, gives the entries that aren't listed, and all change sign in the inverted crystal.", "A powder's d is Kurtz and Perry's root mean square over orientations, which ignores phase matching. The largest d is a size, without its sign.", "If spin–orbit coupling, which this response leaves out, makes the real gap narrower than r²SCAN's is without it, the electrons' response is probably larger, and if it closes or inverts the gap these values don't hold.", "The remaining notes are on the crystal's structure and ground state.", "Without spin–orbit coupling, a narrow gap in r²SCAN+rVV10 of a compound of Sb, Te, Hg or Tl can be too wide as well as too narrow.", "With spin–orbit coupling a gap in r²SCAN+rVV10 is usually too narrow, so it needn't be nearer the real one than the gap without."], "values": {"powder_d_pm_per_V": 43.6, "largest_d_with_pump_and_harmonic_polarised_alike_pm_per_V": 84.9, "light_polarised_for_that_d": "along c", "d_pm_per_V": {"d33": -84.9, "d22": 38.5, "d31": 13.4}, "refractive_indices_for_light_polarised": {"across c": 2.696, "along c": 2.706}, "miller_ratio_pm_per_V": 0.175}, "structure": {"cell": {"a": 4.513, "c": 55.361}, "sites": [["Cd", "3a", 0, 0, 0], ["Cd", "3a", 0, 0, 0.1949], ["Cd", "3a", 0, 0, 0.3898], ["Cd", "3a", 0, 0, 0.5974], ["Cd", "3a", 0, 0, 0.7923], ["Te", "3a", 0, 0, 0.1441], ["Te", "3a", 0, 0, 0.5466], ["Te", "3a", 0, 0, 0.7416], ["Te", "3a", 0, 0, 0.949], ["S", "3a", 0, 0, 0.3441]], "relaxed_in": "r²SCAN+rVV10", "starting_structure": "a calculated one from the Materials Project"}, "ground_state": {"method": "r²SCAN+rVV10", "program": "dft", "energy_above_hull_meV_per_atom": 31, "magnetic_order": "none"}, "notes_on_the_results": {"notes": ["Miller's ratio is the powder's d over the cube of the mean linear susceptibility. The run bounds its own numerical error at 0.06 pm/V in an entry of d."]}, "run_times": {"this_property": ["r²SCAN DFPT Raman tensors and χ⁽²⁾ with their ground state (10 atoms, 25 k-points, 675-point k-mesh for the density and further k-points of its own for the field's response): 13 min on 16 vCPUs (AMD EPYC)."]}}